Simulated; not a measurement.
{"formula": "MgO2", "space_group": "Pa-3", "property": "barrier to an ion's migration", "of": {"ion": "Mg", "charge": 2, "mechanism": "vacancy", "path": "the easiest"}, "method": {"name": "r²SCAN in a supercell, on paths from nudged elastic bands in the learned potential PET-MAD", "program": "The DFT code, with UPET 0.3.1 and ASE 3.30 for the paths", "known_error": "For doubly charged ions in crystals without moments we have compared only four barriers with measurements, which plain r²SCAN missed by 0.1 to 0.3 eV, three of them too low."}, "notes": ["The barrier is the least energy, above the lowest form of one isolated vacancy, at which the hops that were found join into an endless path. The energy to make the vacancy, its binding to other defects, and zero-point motion are left out.", "The supercell has 48 atoms and repeats every 8.4 Å, with the crystal's lattice held. The vacancy is made by removing Mg²⁺, against a uniform background charge, so no polaron goes with it.", "The potential's own figures and the size corrections come from structures that the learned potential PET-MAD relaxed and DFT didn't. The potential was trained on r²SCAN, and has no notion of charge.", "Each energy has its own size correction, for the strain between the defect and its periodic copies, which the potential finds in a cell of 192 atoms. By a sum over point charges, the charge's interaction with its copies makes the barrier too high by about 1.4 eV divided by the static permittivity, which wasn't calculated.", "Fixed settings of the search for hops, unless a run says otherwise: BFGS relaxes the defect's forms to 0.015 eV/Å or for 150 steps, whichever comes first. Each hop is first relaxed halfway along, in up to 5 of the roomiest ways past the atoms in between. Only hops that may bear on a barrier, and a few more, get a band, by one of those ways. Another way gets one only if its middle lies below that band's top, so a lower way can be missed. A band starts with 5 to 9 images between its ends, and has springs of 1 eV/Å² and the improved tangent. FIRE moves it to 0.3 eV/Å or for 25 steps, and then, with its top image climbing and looser limits for the others, to 0.04 eV/Å or for 80 steps. A band that passes a resting place is split there. A top image that hasn't settled is then moved on its own, by BFGS. A hop is given up if its ends relax to other places, if over 0.12 eV/Å is left on its top image, or if an atom jumps over 2.2 Å between images. In a larger cell BFGS relaxes each form and saddle to 0.01 eV/Å or for 110 steps, with a saddle kept from moving along its unstable mode, or along its band if none is found. It counts as lost there if its fastest atom's distance to one of its 4 nearest neighbours changes by over 0.3 Å. Any band still running 120 minutes into the search is stopped, and so is any relaxation at 180 minutes.", "Fixed settings of the denser bands in PET-MAD: up to 12 hops that still have no saddle, and may decide the easiest path or the barrier that was asked for, get such bands from two starts, and keep the lower. Those have 7 to 35 images between their ends, whatever number the run has set, and springs of 5 eV/Å². FIRE moves them whole for up to 250 steps, and only then do their top images climb, by BFGS. They are given up 220 minutes into the search, and in this potential the search's other two limits on time are 180 minutes longer than usual.", "Fixed settings of DFT's correction of a hop: it takes up to 10 quasi-Newton steps, which start from the potential's force constants and move no atom over 0.2 Å. They end once the next is predicted to change the energy by under 0.02 eV, or 0.06 after the last that is allowed, and that change is added. A saddle whose first forces reach 0.15 eV/Å (rms) is also tested by a step off it, if any step is left.", "The remaining notes are on the crystal's structure and ground state.", "The gap in r²SCAN is typically 20 to 30% too narrow, by our tests."], "structure": {"cell": {"a": 4.834}, "sites": [["Mg", "4a", 0, 0, 0], ["O", "8c", 0.4112, 0.4112, 0.4112]], "relaxed_in": "r²SCAN", "starting_structure": "a calculated one from the Materials Project"}, "values": {"barrier_eV": 1.89, "path_crosses_the_crystal": "in all three directions", "hops_calculated_in_DFT": [{"between": "two Mg sites", "length_Å": 3.42, "direction": "along ⟨110⟩", "saddle_above_the_lowest_form_eV": 1.89}], "neighbours_of_the_moving_ion": {"at_the_limiting_saddle": "4 O at 1.83 to 1.97 Å", "nearest_other_atom_there": "O at 2.46 Å", "nearest_O_there_had_they_not_moved": "1.44 to 1.89 Å", "nearest_O_when_it_is_on_its_lattice_site": "6 at 2.08 Å"}, "size_correction_in_the_barrier_eV": -0.14, "by_the_learned_potential_alone": {"barrier_eV": 1.75, "energies_along_the_limiting_hop_without_size_correction_eV": [0.0, 0.41, 1.19, 1.71, 1.89, 1.73, 1.19, 0.36, 0.0], "limiting_hop_bows_by_Å": 0.4}}, "ground_state": {"method": "r²SCAN", "program": "dft", "energy_above_hull_meV_per_atom": 121, "magnetic_order": "none"}, "notes_on_the_results": {"notes": ["On the potential's vacancy and saddle, r²SCAN found forces of 0.69 eV/Å (rms). Relaxing them in r²SCAN moved atoms by up to 0.04 Å. That took 2 steps for the vacancy and 2 steps for the saddle.", "In the supercell the potential has 1.89 eV for the saddle that limits its own easiest path, and on the same structures, with no atom moved, a second potential, PET-OMat, has 2.02 eV.", "The search follows a limited number of forms and hops, and can miss a lower path. Of 2 candidate hops, 1 was followed to a saddle. The search dropped 1 of the 2 beforehand, for lying over about 5 eV halfway or for sliding to another resting place."]}, "run_times": {"this_property": ["The learned potential PET-MAD, relaxations and nudged elastic bands for a vacancy's hops, then single points of the smaller cell in PET-OMat (47 atoms, at least 1 path, minima and saddles relaxed again with 191 atoms): 2.1 min on 16 vCPUs (AMD EPYC).", "The learned potential PET-MAD, finite-difference Hessian to precondition DFT's steps, 2 runs (47 atoms): 42 to 45 s each on 4 vCPUs (AMD EPYC).", "r²SCAN single point, 7 runs (47 atoms, 1 k-point, charged cell): 8 to 9 s each on 4 vCPUs (AMD EPYC), summing to 58 s.", "Together these used 44 vCPU-minutes."]}}